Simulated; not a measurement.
{"material": "amorphous Si₆₀B₄₀ oxynitride with 39% N", "family": "silicate glasses and oxynitrides", "design": {"base": "Si", "second": "B", "second_percent": 40, "third": null, "third_percent": 0, "fourth": null, "fourth_percent": 0, "nitrogen": 39}, "nominal_atomic_percent": {"B": 15.96, "N": 23.44, "O": 36.66, "Si": 23.94}, "method": "One cell of this glass, which learned potentials quenched from the melt and DFT then relaxed. One cell's values scatter about the glass's. Springs kept the hot anions from pairing. So fast a quench leaves more disorder than a real glass has, and the composition may really crystallise or unmix. VASP then calculated the cells in r²SCAN+rVV10 at one k-point, without spin. A cell counts as relaxed if no force is over 0.15 eV/Å. A learned potential proposes how the ions follow a strain or a field, and directions in which it slides are pinned. That can leave one cell's modulus a fifth too high. The moduli are Voigt's averages, an upper bound. Neighbours are counted within 1.32 times the cation's usual distance to its three nearest anions, and their means are over the cations. The mean bond length averages each kind of bond's median. The formation energy is from the elements' crystals and molecules, whose runs had their own cutoff and k-meshes, with no correction. The electrons' responses are plain r²SCAN's. The spectrum is of independent electrons on a finer mesh, with the empty bands raised by HSE06's shift. Tauc's line is fitted where α is 30,000 to 200,000 per cm, and no gap is given where it ends well below the cells' lowest transitions. The index is at 633 nm, from ε∞ in a finite field, with that spectrum's dispersion.", "check_against_measurements": {"summary": "Against measurements on dense films and bulk glasses of oxides and oxynitrides, this method's mean error, and its root-mean-square error in a change, were: density 1% low and 5% (45 cases); Young's modulus 18% low and 21% (29 cases); index 1% high and 3% (34 cases); dielectric constant κ 3% low and 37% (76 cases); Tauc gap 13% low and 23% (31 cases, and 1 with no value). Over amorphous materials of all sorts, they were 1% high and 2% for 50 bond lengths, and 1% high and 13% for 53 coordination numbers. No formation energy or thermal conductivity was compared.", "properties": {"density": {"bar": "met", "least_change_taken_as_resolved": "12%"}, "Young's modulus": {"bar": "missed, with an error in a change of 21% (23% among films), against a bar of 11% and 64% for predicting no change", "least_change_taken_as_resolved": "26%"}, "refractive index": {"bar": "missed, with an error in a change of 4.1% among films, against a bar of 3.5% and 19% for predicting no change", "least_change_taken_as_resolved": "7%"}, "dielectric constant κ": {"bar": "missed, with an error in a change of 37% (45% among films), against a bar of 15% and 90% for predicting no change", "least_change_taken_as_resolved": "57%"}, "Tauc gap": {"bar": "missed, with an error in a change of 23%, against a bar of 9% and 39% for predicting no change", "least_change_taken_as_resolved": "26%"}, "mean bond length": {"bar": "missed, with an error in a change of 2.7% among films, against a bar of 2% and 22% for predicting no change", "least_change_taken_as_resolved": "4%"}, "mean coordination number": {"bar": "missed, with an error in a change of 13% (15% among films), against a bar of 10% and 69% for predicting no change", "least_change_taken_as_resolved": "17%"}}}, "caution": "Some of these results are doubtful; see the notes after them.", "atoms_in_the_cell": {"B": 16, "N": 24, "O": 38, "Si": 25}, "density_g_per_cm3": 2.277, "youngs_modulus_gpa": 87.561, "mean_coordination": 3.512, "mean_bond_length_angstrom": 1.596, "formation_energy_ev_per_atom": -1.986, "bulk_modulus_gpa": 62.702, "shear_modulus_gpa": 34.548, "failures": [], "structure_from_the_learned_potential": {"cubic_cell_side_angstrom": 10.989, "positions_angstrom": {"B": [[4.542, 6.071, 7.956], [8.771, 9.016, 7.664], [9.17, 1.908, 10.597], [8.695, 6.214, 4.729], [10.009, 1.893, 6.566], [1.047, 10.896, 2.58], [8.961, 0.234, 4.772], [4.258, 5.546, 4.081], [9.021, 4.251, 3.289], [10.789, 8.804, 2.284], [2.32, 5.878, 6.757], [3.293, 1.299, 5.86], [4.721, 7.975, 4.296], [1.459, 8.315, 6.958], [8.314, 8.663, 1.94], [6.03, 1.847, 8.171]], "N": [[9.803, 9.308, 8.342], [7.608, 8.627, 7.007], [9.474, 5.619, 3.603], [0.186, 6.058, 1.237], [1.551, 9.314, 8.053], [2.069, 3.799, 1.142], [7.206, 4.857, 10.615], [0.413, 0.029, 9.988], [9.545, 8.077, 1.991], [0.564, 7.976, 3.228], [3.431, 8.705, 4.398], [1.007, 1.182, 1.875], [7.146, 6.999, 9.323], [4.923, 6.629, 4.004], [8.272, 4.412, 8.421], [0.244, 10.011, 1.744], [4.128, 0.591, 4.997], [5.755, 8.941, 4.846], [8.979, 1.028, 6.034], [2.623, 2.588, 5.95], [9.576, 1.164, 0.755], [6.31, 0.911, 7.317], [0.174, 1.401, 7.302], [7.189, 9.263, 1.901]], "O": [[9.496, 0.751, 3.598], [9.701, 3.279, 2.595], [3.114, 1.844, 2.865], [7.558, 1.876, 2.203], [3.6, 4.449, 4.219], [3.825, 8.324, 10.488], [0.341, 8.267, 10.318], [5.403, 6.584, 0.62], [1.764, 7.024, 7.249], [7.306, 3.216, 6.363], [1.585, 10.436, 3.744], [1.646, 5.101, 5.836], [1.26, 3.36, 3.733], [2.886, 6.519, 1.339], [8.378, 9.985, 4.776], [5.89, 2.862, 8.972], [2.776, 0.687, 7.083], [5.294, 7.07, 7.385], [5.397, 10.411, 0.212], [5.322, 2.705, 3.319], [7.885, 2.236, 10.352], [3.542, 5.477, 7.213], [8.106, 7.434, 4.591], [9.779, 6.238, 9.817], [8.586, 5.566, 5.947], [5.77, 9.204, 8.91], [9.894, 3.276, 6.495], [7.748, 3.919, 3.785], [4.531, 8.652, 1.922], [1.758, 2.295, 8.909], [10.09, 2.346, 9.663], [1.137, 8.743, 5.722], [5.199, 0.078, 2.68], [6.892, 1.38, 4.631], [3.635, 10.638, 9.279], [4.815, 5.592, 9.211], [1.479, 5.819, 10.205], [3.992, 9.572, 6.85]], "Si": [[0.074, 0.338, 0.679], [2.963, 10.205, 7.896], [1.774, 5.354, 0.82], [5.657, 9.844, 1.725], [7.413, 8.757, 5.255], [1.832, 2.665, 2.277], [4.471, 1.3, 3.412], [1.744, 2.04, 7.301], [7.344, 1.591, 6.165], [0.246, 9.447, 9.195], [6.894, 2.559, 3.49], [6.449, 7.979, 8.126], [7.307, 3.527, 9.581], [4.68, 9.631, 10.01], [8.548, 4.174, 6.763], [2.215, 3.89, 4.893], [0.141, 6.672, 10.606], [9.165, 1.725, 2.312], [4.079, 7.483, 0.892], [0.302, 1.472, 9.057], [4.367, 9.862, 5.287], [6.014, 6.028, 10.252], [1.716, 8.831, 4.192], [8.305, 5.757, 9.499], [10.444, 6.69, 2.618]]}}, "structure_relaxed_by_dft": {"cubic_cell_side_angstrom": 10.988, "positions_angstrom": {"B": [[4.522, 6.102, 7.943], [8.787, 9.024, 7.642], [9.167, 1.895, 10.598], [8.695, 6.198, 4.735], [10.013, 1.868, 6.558], [1.07, 10.901, 2.579], [8.967, 0.223, 4.767], [4.272, 5.551, 4.067], [9.036, 4.243, 3.288], [10.792, 8.813, 2.291], [2.244, 5.879, 6.777], [3.311, 1.296, 5.859], [4.731, 7.953, 4.269], [1.423, 8.316, 6.972], [8.31, 8.675, 1.933], [6.024, 1.82, 8.171]], "N": [[9.826, 9.317, 8.318], [7.617, 8.622, 6.997], [9.478, 5.609, 3.61], [0.185, 6.054, 1.246], [1.561, 9.302, 8.068], [2.102, 3.814, 1.168], [7.184, 4.852, 10.603], [0.424, 0.024, 9.989], [9.544, 8.084, 2.003], [0.557, 7.978, 3.242], [3.442, 8.691, 4.378], [1.033, 1.186, 1.864], [7.143, 7.001, 9.323], [4.962, 6.618, 3.95], [8.271, 4.4, 8.423], [0.262, 10.01, 1.741], [4.15, 0.588, 5.003], [5.763, 8.929, 4.832], [8.982, 1.015, 6.024], [2.641, 2.588, 5.953], [9.579, 1.156, 0.757], [6.315, 0.893, 7.31], [0.185, 1.376, 7.29], [7.2, 9.306, 1.919]], "O": [[9.502, 0.752, 3.591], [9.708, 3.273, 2.583], [3.098, 1.858, 2.925], [7.548, 1.878, 2.196], [3.58, 4.478, 4.246], [3.814, 8.344, 10.489], [0.317, 8.262, 10.33], [5.392, 6.597, 0.615], [1.617, 6.996, 7.248], [7.318, 3.2, 6.363], [1.589, 10.444, 3.752], [1.601, 5.06, 5.861], [1.242, 3.364, 3.74], [2.871, 6.544, 1.342], [8.392, 9.968, 4.76], [5.886, 2.851, 8.957], [2.787, 0.681, 7.087], [5.303, 7.08, 7.366], [5.402, 10.423, 0.205], [5.32, 2.72, 3.33], [7.882, 2.224, 10.337], [3.495, 5.547, 7.209], [8.104, 7.417, 4.588], [9.768, 6.225, 9.831], [8.605, 5.556, 5.956], [5.767, 9.204, 8.906], [9.902, 3.256, 6.505], [7.763, 3.909, 3.792], [4.543, 8.667, 1.923], [1.757, 2.298, 8.901], [10.096, 2.33, 9.664], [1.163, 8.771, 5.728], [5.191, 0.101, 2.667], [6.894, 1.374, 4.627], [3.64, 10.651, 9.268], [4.791, 5.621, 9.203], [1.47, 5.813, 10.21], [3.984, 9.558, 6.838]], "Si": [[0.087, 0.338, 0.684], [2.965, 10.193, 7.89], [1.779, 5.361, 0.827], [5.66, 9.864, 1.721], [7.42, 8.748, 5.242], [1.835, 2.673, 2.286], [4.471, 1.309, 3.428], [1.751, 2.026, 7.294], [7.346, 1.574, 6.168], [0.257, 9.44, 9.204], [6.892, 2.559, 3.492], [6.459, 7.984, 8.12], [7.293, 3.519, 9.577], [4.68, 9.642, 10.004], [8.562, 4.161, 6.77], [2.206, 3.883, 4.901], [0.131, 6.665, 10.614], [9.159, 1.721, 2.308], [4.072, 7.501, 0.895], [0.303, 1.461, 9.046], [4.375, 9.846, 5.276], [5.998, 6.027, 10.248], [1.729, 8.836, 4.196], [8.292, 5.751, 9.492], [10.437, 6.693, 2.624]]}}, "notes_on_the_results": {"known_limit": "Over the 6 cells of amorphous Si₆₀B₄₀ oxynitride with 39% N, 13 of the 96 B atoms have only two neighbours. The learned potential's fast quench often leaves such atoms, so boron's coordination here, and the properties that depend on it, needn't be a real glass's."}, "run_times": ["melt and quench on the learned potential PET-MAD-S 1.6 (with VASP's single points, to correct its pressure), 6 runs (98 to 103 atoms): 3,813 to 8,806 s each on 4 vCPUs (AMD EPYC, Intel Xeon).", "r²SCAN+rVV10 relaxation in VASP, 6 runs (98 to 103 atoms): 260 to 529 s each on 16 vCPUs (AMD EPYC, Intel Xeon).", "r²SCAN response to a field in VASP, 4 runs (98 to 103 atoms): 582 to 1,267 s each on 16 vCPUs (AMD EPYC, Intel Xeon).", "r²SCAN+rVV10 force constants in VASP, 4 runs (98 to 103 atoms): 425 to 671 s each on 16 vCPUs (AMD EPYC, Intel Xeon).", "r²SCAN+rVV10 elastic constants in VASP, 6 runs (98 to 103 atoms): 801 to 1,180 s each on 16 vCPUs (AMD EPYC, Intel Xeon).", "HSE06 levels in VASP, 4 runs (98 to 103 atoms): 124 to 133 s each on 16 vCPUs (AMD EPYC).", "r²SCAN optical spectrum in VASP, 4 runs (98 to 103 atoms): 379 to 1,150 s each on 16 vCPUs (AMD EPYC, Intel Xeon)."]}